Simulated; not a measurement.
{"series": "Core levels of the products of the adsorption of the compounds MF3 on hydroxylated wurtzite ZnO(0001), with 5.6 bridging OH per nm²", "what_changes": "the central atom M", "about": "These values are gathered from the members' own records, and the series may have further members that aren't given here. A pair of members is compared in the methods that have both. The methods disagree on it if two put it in opposite orders, each by more than any stated margin, and it's otherwise too close to tell if one is within that margin. Signs are counted likewise. A percentage is null where the mean size is within the margin. Agreement between methods doesn't show that they're right.", "quantities": [{"quantity": "F 1s binding energy from the clean face's vacuum level, in eV", "methods_and_checks": ["Plane-wave PAW DFT in VASP 6.6.1, as the difference of total energies with and without a core hole, corrected on a surface for the hole's periodic images. Each functional takes the same structure, which r²SCAN+rVV10 in our DFT code relaxed, mostly from a learned potential's proposal. Each element's binding energies are tied to one measured line, so the functionals' agreement on their size shows little, and it's their changes between members that test them. The runs have a frozen core, and on our test molecules r²SCAN's 2p shifts of Al, Si, P and S were on average 6 to 7% larger than all-electron PySCF's, by up to 0.6 eV, and some metals' were off by as large a share or more. A small shift whose initial- and final-state parts nearly cancel can be off by a larger one. A member with unlike atoms of an element gives the sort that its note names. Unless the quantity names an element, that atom can be of another element from one member to the next, as the one that binds comes first. Outside metals each face has its own zero, its vacuum level, so a change of binding energy between faces includes that of their potentials, and spectra wouldn't show it as it stands. Members can differ in their site and coverage, and their own records have the known errors."], "members": [{"member": "NF3", "note": "1s of F, bonded to 2 Zn of the surface; its own record has a doubt; its sort is unchecked against measurements", "r²SCAN": 686.62, "HSE06": 686.43, "PBEsol": 686.67}, {"member": "ClF3", "note": "1s of F, bonded to Zn of the surface; its own record has a doubt; its sort is unchecked against measurements", "r²SCAN": 686.74, "HSE06": 686.59, "PBEsol": 686.77}], "agreement": {"margin": 0.1, "all methods": {"on_each_member's_sign": {"agree": 2, "disagree": 0}, "on_each_pair's_order": {"agree": 0, "disagree": 0, "too_close_to_tell": 1}}, "HSE06 against r²SCAN": {"on_each_member's_sign": {"agree": 2, "disagree": 0}, "on_each_pair's_order": {"agree": 1, "disagree": 0}, "mean_difference": -0.17, "mean_absolute_difference_as_percent_of_the_mean_size": 0.0, "mean_absolute_difference_in_changes_between_members_as_percent_of_their_mean_size": 33.3}, "PBEsol against r²SCAN": {"on_each_member's_sign": {"agree": 2, "disagree": 0}, "on_each_pair's_order": {"agree": 0, "disagree": 0, "too_close_to_tell": 1}, "mean_difference": 0.04, "mean_absolute_difference_as_percent_of_the_mean_size": 0.0, "mean_absolute_difference_in_changes_between_members_as_percent_of_their_mean_size": 16.7}}}, {"quantity": "shift of the named atom's line from the free molecule's, in eV", "methods_and_checks": ["Plane-wave PAW DFT in VASP 6.6.1, as the difference of total energies with and without a core hole, corrected on a surface for the hole's periodic images. Each functional takes the same structure, which r²SCAN+rVV10 in our DFT code relaxed, mostly from a learned potential's proposal. Each element's binding energies are tied to one measured line, so the functionals' agreement on their size shows little, and it's their changes between members that test them. The runs have a frozen core, and on our test molecules r²SCAN's 2p shifts of Al, Si, P and S were on average 6 to 7% larger than all-electron PySCF's, by up to 0.6 eV, and some metals' were off by as large a share or more. A small shift whose initial- and final-state parts nearly cancel can be off by a larger one. A member with unlike atoms of an element gives the sort that its note names. Unless the quantity names an element, that atom can be of another element from one member to the next, as the one that binds comes first. Outside metals each face has its own zero, its vacuum level, so a change of binding energy between faces includes that of their potentials, and spectra wouldn't show it as it stands. Members can differ in their site and coverage, and their own records have the known errors."], "members": [{"member": "NF3", "note": "1s of F, bonded to 2 Zn of the surface; counted from free NF3's F bonded to N; its own record has a doubt; its sort is unchecked against measurements", "r²SCAN": -8.17, "HSE06": -8.42, "PBEsol": -8.1}, {"member": "ClF3", "note": "2p3/2 of Cl in ClF2, bonded to 2 F, and to O of the surface; counted from free ClF3's Cl bonded to 3 F; its own record has a doubt; its sort is unchecked against measurements. Its energy was slow to settle, probably as electrons drifted into a level that the hole pulls down, so every functional's value may include some or all of that transfer. Its values, but for PBEsol's, are from a second start, which stops sooner, with less transfer of electrons, and where a transfer is real the first may be the better.", "r²SCAN": -6.22, "HSE06": -5.87, "PBEsol": -6.27}], "agreement": {"margin": 0.1, "all methods": {"on_each_member's_sign": {"agree": 2, "disagree": 0}, "on_each_pair's_order": {"agree": 1, "disagree": 0}}, "HSE06 against r²SCAN": {"on_each_member's_sign": {"agree": 2, "disagree": 0}, "on_each_pair's_order": {"agree": 1, "disagree": 0}, "mean_difference": 0.05, "mean_absolute_difference_as_percent_of_the_mean_size": 4.2, "mean_absolute_difference_in_changes_between_members_as_percent_of_their_mean_size": 30.8}, "PBEsol against r²SCAN": {"on_each_member's_sign": {"agree": 2, "disagree": 0}, "on_each_pair's_order": {"agree": 1, "disagree": 0}, "mean_difference": 0.01, "mean_absolute_difference_as_percent_of_the_mean_size": 0.8, "mean_absolute_difference_in_changes_between_members_as_percent_of_their_mean_size": 6.2}}}, {"quantity": "shift from the substrate's own line, of a surface atom that the species has changed, in eV", "methods_and_checks": ["Plane-wave PAW DFT in VASP 6.6.1, as the difference of total energies with and without a core hole, corrected on a surface for the hole's periodic images. Each functional takes the same structure, which r²SCAN+rVV10 in our DFT code relaxed, mostly from a learned potential's proposal. Each element's binding energies are tied to one measured line, so the functionals' agreement on their size shows little, and it's their changes between members that test them. The runs have a frozen core, and on our test molecules r²SCAN's 2p shifts of Al, Si, P and S were on average 6 to 7% larger than all-electron PySCF's, by up to 0.6 eV, and some metals' were off by as large a share or more. A small shift whose initial- and final-state parts nearly cancel can be off by a larger one. A member with unlike atoms of an element gives the sort that its note names. Unless the quantity names an element, that atom can be of another element from one member to the next, as the one that binds comes first. Outside metals each face has its own zero, its vacuum level, so a change of binding energy between faces includes that of their potentials, and spectra wouldn't show it as it stands. Members can differ in their site and coverage, and their own records have the known errors."], "members": [{"member": "NF3", "note": "2p3/2 of surface Zn bonded to 3 O, and to F of the species; the mean of 1 at 0.20 and 2 at 0.35 in r²SCAN; its own record has a doubt; its sort is unchecked against measurements. Its polar slab has a field that, by a PBEsol test of one ending, lowers the top's lines against the substrate's own by roughly 0.2 eV, which can be most of a shift.", "r²SCAN": 0.3, "HSE06": 0.36, "PBEsol": 0.24}, {"member": "ClF3", "note": "2p3/2 of surface Zn bonded to 3 O, and to F of the species; its own record has a doubt; its sort is unchecked against measurements. Its polar slab has a field that, by a PBEsol test of one ending, lowers the top's lines against the substrate's own by roughly 0.2 eV, which can be most of a shift.", "r²SCAN": 0.38, "HSE06": 0.46, "PBEsol": 0.3}], "agreement": {"margin": 0.1, "all methods": {"on_each_member's_sign": {"agree": 2, "disagree": 0}, "on_each_pair's_order": {"agree": 0, "disagree": 0, "too_close_to_tell": 1}}, "HSE06 against r²SCAN": {"on_each_member's_sign": {"agree": 2, "disagree": 0}, "on_each_pair's_order": {"agree": 0, "disagree": 0, "too_close_to_tell": 1}, "mean_difference": 0.07, "mean_absolute_difference_as_percent_of_the_mean_size": 20.6, "mean_absolute_difference_in_changes_between_members_as_percent_of_their_mean_size": null}, "PBEsol against r²SCAN": {"on_each_member's_sign": {"agree": 2, "disagree": 0}, "on_each_pair's_order": {"agree": 0, "disagree": 0, "too_close_to_tell": 1}, "mean_difference": -0.07, "mean_absolute_difference_as_percent_of_the_mean_size": 20.6, "mean_absolute_difference_in_changes_between_members_as_percent_of_their_mean_size": null}}}]}